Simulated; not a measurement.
{"formula": "La2NiO4", "space_group": "Cmce", "property": "shifts of the vibrations at Γ with pressure", "method": {"name": "harmonic modes at Γ, from force constants by displacements in r²SCAN+U, in cells with 2% less and more volume, with the shape and atoms relaxed, in the same magnetic order", "program": "The DFT code, with our own scripts for the modes and their slopes", "known_error": "We haven't tested a magnet's slopes against measurement, but in 14 insulators without moments, half of 62 measured slopes, all under 10 cm⁻¹ per GPa, were met within 0.4."}, "notes": ["A Grüneisen parameter is −d ln ν/d ln V, and a slope is that times the frequency over the bulk modulus, both at zero pressure and 0 K.", "In our tests, two codes' Grüneisen parameters differed by up to 0.15 for lines above 170 cm⁻¹, and mostly by up to 0.4 for those from 90 to 150, and none under 90 was compared. For a line near 90 cm⁻¹ that pressure softens fast, they were −5.9 and −4.4.", "Polar modes are taken at their transverse frequencies.", "Wavevectors q are in the reciprocal axes of the conventional cell. After ≡ comes the shortest equivalent one.", "The remaining notes are on the crystal's structure and ground state.", "In our tests on oxides of divalent Mn or Ni, the gap in r²SCAN with a U was mostly too narrow, by up to 1.8 eV.", "r²SCAN+U can choose the wrong magnetic order, or give one to a crystal that really has none."], "caution": "Some of these results are doubtful; see the notes after them.", "structure": {"cell": {"a": 5.475, "b": 12.444, "c": 5.609}, "sites": [["La", "8f", 0, 0.1366, 0.4874], ["Ni", "4a", 0, 0, 0], ["O", "8e", 0.25, 0.4865, 0.25], ["O", "8f", 0, 0.1778, 0.0527]], "relaxed_in": "r²SCAN+U (U = 2.4 eV on Ni)", "starting_structure": "a measured one from the Crystallography Open Database"}, "values": {"highest_mode_slope_cm-1_per_GPa": 8.5, "highest_mode_gruneisen_parameter": 1.71, "least_gruneisen_parameter_of_modes_from_50_cm-1": -2.3, "modes": [{"frequency_cm-1": 65, "symmetry": "B1g", "allowed_in": "Raman", "gruneisen_parameter": 10.5, "slope_cm-1_per_GPa": 4.9, "kinetic_energy_and_motion": "La 86%"}, {"frequency_cm-1": 77, "symmetry": "B2g", "allowed_in": "Raman", "gruneisen_parameter": 6.5, "slope_cm-1_per_GPa": 3.6, "kinetic_energy_and_motion": "La 75%, O 25%"}, {"frequency_cm-1": 97, "symmetry": "Au", "allowed_in": "neither Raman nor infrared", "gruneisen_parameter": 5.2, "slope_cm-1_per_GPa": 3.6, "kinetic_energy_and_motion": "La 75%, O 24%"}, {"frequency_cm-1": 104, "symmetry": "B3u", "allowed_in": "infrared", "gruneisen_parameter": 6.5, "slope_cm-1_per_GPa": 4.9, "kinetic_energy_and_motion": "O 69%, La 21%"}, {"frequency_cm-1": 106, "symmetry": "B3g", "allowed_in": "Raman", "gruneisen_parameter": 0.5, "slope_cm-1_per_GPa": 0.4, "kinetic_energy_and_motion": "La 100%"}, {"frequency_cm-1": 116, "symmetry": "B1u", "allowed_in": "infrared", "gruneisen_parameter": 2.0, "slope_cm-1_per_GPa": 1.7, "kinetic_energy_and_motion": "La 88%"}, {"frequency_cm-1": 123, "symmetry": "Ag", "allowed_in": "Raman", "gruneisen_parameter": 1.4, "slope_cm-1_per_GPa": 1.2, "kinetic_energy_and_motion": "La 100%"}, {"frequency_cm-1": 134, "symmetry": "B2u", "allowed_in": "infrared", "gruneisen_parameter": 2.8, "slope_cm-1_per_GPa": 2.7, "kinetic_energy_and_motion": "Ni 51%, La 46%"}, {"frequency_cm-1": 152, "symmetry": "B1u", "allowed_in": "infrared", "gruneisen_parameter": 2.1, "slope_cm-1_per_GPa": 2.3, "kinetic_energy_and_motion": "Ni 73%"}, {"frequency_cm-1": 158, "symmetry": "B2u", "allowed_in": "infrared", "gruneisen_parameter": 0.9, "slope_cm-1_per_GPa": 1.0, "kinetic_energy_and_motion": "La 65%, Ni 32%"}, {"frequency_cm-1": 162, "symmetry": "B3g", "allowed_in": "Raman", "gruneisen_parameter": 1.4, "slope_cm-1_per_GPa": 1.7, "kinetic_energy_and_motion": "La 95%"}, {"frequency_cm-1": 163, "symmetry": "B1g", "allowed_in": "Raman", "gruneisen_parameter": 3.6, "slope_cm-1_per_GPa": 4.2, "kinetic_energy_and_motion": "O 93%"}, {"frequency_cm-1": 169, "symmetry": "Ag", "allowed_in": "Raman", "gruneisen_parameter": -2.3, "slope_cm-1_per_GPa": -2.8, "kinetic_energy_and_motion": "O 91%"}, {"frequency_cm-1": 174, "symmetry": "B1u", "allowed_in": "infrared", "gruneisen_parameter": 0.97, "slope_cm-1_per_GPa": 1.2, "kinetic_energy_and_motion": "Ni 57%, La 27%, O 16%"}, {"frequency_cm-1": 175, "symmetry": "Au", "allowed_in": "neither Raman nor infrared", "gruneisen_parameter": 1.52, "slope_cm-1_per_GPa": 1.9, "kinetic_energy_and_motion": "O 73%, La 17%"}, {"frequency_cm-1": 209, "symmetry": "B3u", "allowed_in": "infrared", "gruneisen_parameter": 1.46, "slope_cm-1_per_GPa": 2.2, "kinetic_energy_and_motion": "O 47%, Ni 43%"}, {"frequency_cm-1": 213, "symmetry": "B2g", "allowed_in": "Raman", "gruneisen_parameter": 1.55, "slope_cm-1_per_GPa": 2.4, "kinetic_energy_and_motion": "O 81%, La 19%"}, {"frequency_cm-1": 214, "symmetry": "B1g", "allowed_in": "Raman", "gruneisen_parameter": 1.56, "slope_cm-1_per_GPa": 2.4, "kinetic_energy_and_motion": "O 93%"}, {"frequency_cm-1": 233, "symmetry": "Ag", "allowed_in": "Raman", "gruneisen_parameter": 0.88, "slope_cm-1_per_GPa": 1.5, "kinetic_energy_and_motion": "La 86%"}, {"frequency_cm-1": 238, "symmetry": "B2u", "allowed_in": "infrared", "gruneisen_parameter": 3.09, "slope_cm-1_per_GPa": 5.3, "kinetic_energy_and_motion": "O 79%"}, {"frequency_cm-1": 251, "symmetry": "B1u", "allowed_in": "infrared", "gruneisen_parameter": -0.71, "slope_cm-1_per_GPa": -1.3, "kinetic_energy_and_motion": "O 85%"}, {"frequency_cm-1": 273, "symmetry": "Au", "allowed_in": "neither Raman nor infrared", "gruneisen_parameter": 0.87, "slope_cm-1_per_GPa": 1.7, "kinetic_energy_and_motion": "O 97%"}, {"frequency_cm-1": 281, "symmetry": "B3g", "allowed_in": "Raman", "gruneisen_parameter": -0.55, "slope_cm-1_per_GPa": -1.1, "kinetic_energy_and_motion": "O 98%"}, {"frequency_cm-1": 303, "symmetry": "B2u", "allowed_in": "infrared", "gruneisen_parameter": 0.72, "slope_cm-1_per_GPa": 1.6, "kinetic_energy_and_motion": "O 59%, Ni 41%"}, {"frequency_cm-1": 305, "symmetry": "Ag", "allowed_in": "Raman", "gruneisen_parameter": 0.88, "slope_cm-1_per_GPa": 1.9, "kinetic_energy_and_motion": "O 95%"}, {"frequency_cm-1": 322, "symmetry": "B2g", "allowed_in": "Raman", "gruneisen_parameter": 0.61, "slope_cm-1_per_GPa": 1.4, "kinetic_energy_and_motion": "O 95%"}, {"frequency_cm-1": 324, "symmetry": "B3u", "allowed_in": "infrared", "gruneisen_parameter": 1.62, "slope_cm-1_per_GPa": 3.8, "kinetic_energy_and_motion": "O 82%, Ni 17%"}, {"frequency_cm-1": 339, "symmetry": "Au", "allowed_in": "neither Raman nor infrared", "gruneisen_parameter": 1.63, "slope_cm-1_per_GPa": 4.0, "kinetic_energy_and_motion": "Ni 90%"}, {"frequency_cm-1": 350, "symmetry": "B1u", "allowed_in": "infrared", "gruneisen_parameter": 1.36, "slope_cm-1_per_GPa": 3.4, "kinetic_energy_and_motion": "O 83%, Ni 16%"}, {"frequency_cm-1": 361, "symmetry": "B2u", "allowed_in": "infrared", "gruneisen_parameter": 0.82, "slope_cm-1_per_GPa": 2.1, "kinetic_energy_and_motion": "Ni 53%, O 41%"}, {"frequency_cm-1": 361, "symmetry": "B3g", "allowed_in": "Raman", "gruneisen_parameter": 2.04, "slope_cm-1_per_GPa": 5.3, "kinetic_energy_and_motion": "O 98%; stretches Ni–O"}, {"frequency_cm-1": 393, "symmetry": "B1u", "allowed_in": "infrared", "gruneisen_parameter": 1.99, "slope_cm-1_per_GPa": 5.6, "kinetic_energy_and_motion": "O 98%; stretches Ni–O"}, {"frequency_cm-1": 420, "symmetry": "Ag", "allowed_in": "Raman", "gruneisen_parameter": 1.73, "slope_cm-1_per_GPa": 5.2, "kinetic_energy_and_motion": "O 100%; stretches Ni–O"}, {"frequency_cm-1": 495, "symmetry": "B3g", "allowed_in": "Raman", "gruneisen_parameter": 0.84, "slope_cm-1_per_GPa": 3.0, "kinetic_energy_and_motion": "O 100%"}, {"frequency_cm-1": 497, "symmetry": "B2u", "allowed_in": "infrared", "gruneisen_parameter": 0.98, "slope_cm-1_per_GPa": 3.5, "kinetic_energy_and_motion": "O 98%"}, {"frequency_cm-1": 517, "symmetry": "B1g", "allowed_in": "Raman", "gruneisen_parameter": 2.72, "slope_cm-1_per_GPa": 10.1, "kinetic_energy_and_motion": "O 100%; stretches Ni–O"}, {"frequency_cm-1": 621, "symmetry": "B3u", "allowed_in": "infrared", "gruneisen_parameter": 2.53, "slope_cm-1_per_GPa": 11.3, "kinetic_energy_and_motion": "O 85%; stretches Ni–O"}, {"frequency_cm-1": 634, "symmetry": "B1u", "allowed_in": "infrared", "gruneisen_parameter": 2.29, "slope_cm-1_per_GPa": 10.5, "kinetic_energy_and_motion": "O 86%; stretches Ni–O"}, {"frequency_cm-1": 691, "symmetry": "B3g", "allowed_in": "Raman", "gruneisen_parameter": 1.71, "slope_cm-1_per_GPa": 8.5, "kinetic_energy_and_motion": "O 100%; stretches Ni–O"}], "bulk_modulus_GPa": 139, "percent_change_of_axes_for_1_percent_of_volume": {"a": 0.32, "b": 0.21, "c": 0.47}}, "ground_state": {"method": "r²SCAN+U", "program": "dft", "energy_above_hull_meV_per_atom": 10, "magnetic_order": "antiferromagnetic"}, "notes_on_the_results": {"notes": ["Its harmonic spectrum, by frozen waves, has a mode of 39i cm⁻¹ at the zone-boundary point q = (1, 0, 0) ≡ (0, 1, 0), so the crystal may distort at 0 K, and all of this is for the undistorted structure."]}, "run_times": {"this_property": ["r²SCAN+U relaxation in a fixed cell, 8 runs (14 atoms, 200 k-points, spin-polarised): from 26 s (2 steps) to 47 s (5 steps) on 16 vCPUs (AMD EPYC), summing to 4.4 min.", "r²SCAN+U finite-difference Γ-point phonons with their ground state, 3 runs (14 atoms, 48 k-points, spin-polarised): 8.8 to 9.7 min each on 16 vCPUs (AMD EPYC), summing to 28 min.", "Together these used 8.6 vCPU-hours."]}}